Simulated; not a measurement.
{"formula": "Sc2Co", "space_group": "I4/mmm", "property": "optical response and colour of a metal", "method": {"name": "r²SCAN", "program": "dft", "known_error": "In our tests on 21 metals, its reflectance near 633 nm missed the measured one by 4 percentage points in the median, but by 19 to 28 in copper, TiN and AuAl₂, and in an earlier test by 38 in VN."}, "notes": ["The spectrum is that of independent particles, without local fields or spin–orbit coupling. The free electrons' damping isn't calculated, but taken as 0.1 eV. The transitions between bands are smeared by 0.1 eV, and their lifetimes, which would smooth peaks and dips, are left out.", "A reflectance is a flat surface's at normal incidence, and the colour is that of its mirror reflection in daylight. They and ε are means over polarisations. The film is free-standing and has that mean ε, and the sunlight is AM1.5G. The sphere is far smaller than the wavelength, and a value for a range is a mean over photon energy. The dip is the lowest clear local minimum from 390 to 750 nm, and its place is only rough.", "These are the figures of the magnetic order that is given, and can change much with that order. The plasma energy and colour can be far off if the moments are false.", "The lowest plasmon is taken as the first energy at which ε₁ rises through zero with an ε₂ under 2, or under 5 if that zero is sharp. The strongest peak of energy loss can lie far higher. Over 8 eV ε₁ often grazes zero, so the plasmon can be many eV wide, and another zero could have counted. Its energy hasn't been tested against measurement.", "The remaining notes are on the crystal's structure and ground state.", "r²SCAN can give a metal moments that are too large, or that the real one lacks, and can choose the wrong order."], "values": {"unscreened_plasma_energy_of_free_electrons_eV": 3.16, "polarisation_of_plasmon_and_onset": "none, as they are those of the mean ε", "lowest_plasmon_eV": 12.92, "interband_onset_eV": null, "reflectance_percent": {"450 nm": 44, "550 nm": 47, "633 nm": 51, "650 nm": 50}, "permittivity_at_633_nm": {"ε1": 2.8, "ε2": 20}, "dip_in_reflectance": {"wavelength_nm": 420, "reflectance_percent": 42}, "interband_ε2": {"0.5 eV": 19, "0.75 eV": 26, "1 eV": 22, "1.25 eV": 20, "1.5 eV": 23, "2 eV": 19, "3 eV": 12, "5 eV": 7.7}, "colour_CIELAB": {"L*": 74, "a*": 4, "b*": 4, "C*": 6}, "sunlight_absorbed_by_an_opaque_piece_percent": 50, "daylight_through_a_10_nm_film_percent": 30, "width_of_hyperbolic_range_eV": 0.0, "absorption_of_a_small_sphere_in_water_um2_per_um3": {"400 to 700 nm": 16, "700 to 1350 nm": 5.5}, "mean_interband_ε2_from_800_to_2500_nm": 22}, "structure": {"cell": {"a": 3.186, "c": 11.303}, "sites": [["Sc", "4e", 0, 0, 0.3661], ["Co", "2a", 0, 0, 0]], "relaxed_in": "r²SCAN", "starting_structure": "a calculated one from the Alexandria database"}, "ground_state": {"method": "r²SCAN", "program": "dft", "energy_above_hull_meV_per_atom": 0, "magnetic_order": "ferromagnetic"}, "notes_on_the_results": {"notes": ["The mean ε₁ first rises through zero at 0.56 eV, but with an ε₂ of 25 that is too damped to count as a plasmon. The lowest zero that is sharp, or has little loss, is the plasmon at 12.92 eV.", "Up to 8 eV, the mean ε₂ of the transitions between bands has local peaks of 26 at 0.8 eV and 4.6 at 7.7 eV. It is already over 1 at 0.3 eV, the lowest energy that is looked at, so no onset is given. A clear window, in which it stays under 1 just above the plasmon, is looked for only where the plasmon lies under 5 eV.", "At 633 nm, depending on the polarisation, it reflects 53% across c and 46% along c, a contrast of 7 points.", "The absorption of a small sphere of it in water has no strong, clear peak between 0.5 and 5 eV, but rises to 71 μm² per μm³ by 5 eV. The sphere's plasmon needs ε₁ near −3.5 and a small ε₂.", "From 0.89 eV to 1.39 eV, ε₁ is negative for one polarisation and positive for another, and that is the widest of several such stretches. But to count as hyperbolic it has to be larger in size than ε₂ in both, and no such range is 0.05 eV wide. Within that stretch it comes nearest at 1.20 eV, where ε is 15 + 19i across c and −5.2 + 25i along c."]}, "run_times": {"this_property": ["r²SCAN single point with independent-particle optics (3 atoms, 4,096 k-points, 54 bands, k·p interpolation between the k-points, spin-polarised): 2.7 min on 4 vCPUs (Intel Xeon)."]}}